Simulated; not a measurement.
{"formula": "PdSiSe3", "space_group": "C2/m", "property": "electric field gradients and quadrupole couplings", "method": {"name": "r²SCAN+rVV10", "program": "dft", "known_error": "In our tests on 74 crystals, 83 quadrupole couplings of various elements lay typically 10% from the measured ones, and within 25% four times in five, though small ones can be far off."}, "notes": ["The gradients are for atoms at rest. Vzz is the tensor's principal value of largest size. A site's number counts its element's sites in the structure's order.", "The remaining notes are on the crystal's structure and ground state.", "The gap in r²SCAN+rVV10 is typically 20 to 30% too narrow, by our tests."], "values": {"sites": {"Pd": {"Vzz_1e21_V_per_m2": null}, "Si": {"Vzz_1e21_V_per_m2": -1.33, "asymmetry": 0.09}, "Se1": {"Vzz_1e21_V_per_m2": -37.0, "asymmetry": 0.47, "Vzz_axis": "at 90° to its shortest bond (to Si)"}, "Se2": {"Vzz_1e21_V_per_m2": 16.6, "asymmetry": 0.29, "Vzz_axis": "at 12° to its shortest bond (to Si)"}, "Se3": {"Vzz_1e21_V_per_m2": 16.7, "asymmetry": 0.39, "Vzz_axis": "at 14° to its shortest bond (to Si)"}}}, "structure": {"cell": {"a": 14.609, "b": 3.579, "c": 9.484, "beta": 105.62}, "sites": [["Pd", "4i", 0.1099, 0, 0.4716], ["Si", "4i", 0.4145, 0, 0.1965], ["Se", "4i", 0.1286, 0, 0.9604], ["Se", "4i", 0.3211, 0, 0.3549], ["Se", "4i", 0.4241, 0, 0.7116]], "relaxed_in": "r²SCAN+rVV10", "starting_structure": "a calculated one, made by putting other elements into a structure from the Materials Project or the Crystallography Open Database and relaxing it with the learned potential PET-OMat"}, "ground_state": {"method": "r²SCAN+rVV10", "program": "dft", "energy_above_hull_meV_per_atom": 0, "magnetic_order": "none"}, "notes_on_the_results": {"notes": ["In 10²¹ V/m², Vzz comes out as −4.83 (asymmetry 0.17) at Pd. That isn't given as a value, since it's what is left of large parts that cancel, on which our codes have disagreed.", "By Löwdin's projections, Se1's p orbital along the axis of Vzz holds 1.80 electrons, and the two across it 1.31 each on average; Se2's p orbital along the axis of Vzz holds 1.29 electrons, and the two across it 1.55 each on average; Se3's p orbital along the axis of Vzz holds 1.28 electrons, and the two across it 1.54 each on average. These counts move charge from anions to cations, so they compare only between sites with like neighbours, and to about 0.03 electron. In our tests such counts followed large changes of a gradient, but not always those of about 10%."]}, "run_times": {"this_property": ["r²SCAN+rVV10 single point with electric field gradients (10 atoms, 180 k-points): 9 s on 16 vCPUs (AMD EPYC).", "r²SCAN+rVV10 single point (10 atoms, 180 k-points): 12 s on 16 vCPUs (AMD EPYC).", "Together these used 5.6 vCPU-minutes."]}}